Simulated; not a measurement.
{"formula": "Ti3O3N2", "space_group": "Cmcm", "property": "large polarons", "method": {"name": "r²SCAN, by Fröhlich's model and Feynman's solution of it, from the band masses, the Born charges and the vibrations at Γ", "program": "dft", "known_error": "In our tests on six simple semiconductors and halides, the electrons' coupling lay within 20% of the value that follows from measurements in five (listed by Devreese, arXiv:cond-mat/0004497) and was half of it in CuCl (whose measured phonon we took from memory), and holes, edges of d or f bands and compounds of Pb, Bi or Po weren't tested."}, "notes": ["Masses are in electron masses, at the polar phonons' energy from each band edge, and α is the Fröhlich coupling. The model leaves out short-range forces, which can trap a carrier whatever its α.", "Here k is in the reciprocal vectors of the cell that is given.", "The remaining notes are on the crystal's structure and ground state.", "The gap in r²SCAN is typically 20 to 30% too narrow, by our tests."], "structure": {"cell": {"a": 3.813, "b": 9.749, "c": 9.833}, "sites": [["Ti", "4c", 0, 0.1992, 0.25], ["Ti", "8f", 0, 0.1433, 0.5528], ["O", "4c", 0, 0.7511, 0.25], ["O", "8f", 0, 0.0449, 0.118], ["N", "8f", 0, 0.3071, 0.0772]], "relaxed_in": "r²SCAN", "starting_structure": "a calculated one from the Materials Project"}, "values": {"electron_frohlich_coupling": 1.56, "electron_polaron_binding_meV": 142, "electron_polaron_mass_m_e": 1.6, "hole_frohlich_coupling": 1.26, "hole_polaron_binding_meV": 115, "hole_polaron_mass_m_e": 1.2, "mean_longitudinal_polar_phonon_meV": 90}, "ground_state": {"method": "r²SCAN", "program": "dft", "energy_above_hull_meV_per_atom": 14, "magnetic_order": "none"}, "notes_on_the_results": {"notes": ["ε∞ is 7.73 and ε₀ is 39.6, and 1/ε∞ − 1/ε₀, as a mean over directions, is 0.103. The longitudinal polar modes that screen most lie between 74 and 103 meV.", "Electrons, at the zone-boundary point k = (0, 1, 0): the conductivity mass is 1.1, and α uses ⟨√m⟩² = 1.4. Summed over the polar modes, α is 1.56, and with a mean phonon of 89 meV the length √(ħ/2mω) is 5.5 Å. That is only a few atomic spacings, so the model's values are rough. The polaron is bound by 142 meV, and its mass is 1.6. With the band's anisotropy, the coupling is taken to add to the polaron's mass as α = 1.93 would in a round band. By direction and band, the masses run from about 0.49 to 3.5 or more, so one mass stands for them only roughly. Another valley, 0.09 eV further from the gap, is left out.", "Holes, at Γ: the conductivity mass is 0.92, and α uses ⟨√m⟩² = 0.95. Summed over the polar modes, α is 1.26, and with a mean phonon of 90 meV the length √(ħ/2mω) is 6.7 Å. The polaron is bound by 115 meV, and its mass is 1.2."]}, "run_times": {"this_property": ["r²SCAN DFPT Γ-point phonons, permittivity and Born charges with their ground state (16 atoms, 80 k-points, 320-point k-mesh for the field's response in a reduced basis): 6.8 min on 16 vCPUs (Intel Xeon).", "r²SCAN single point with band energies, 4 runs (16 atoms, 48 k-points): from 7 s (bands at 4 k-points) to 24 s (bands at 56 k-points) on 4 vCPUs (Intel Xeon), summing to 57 s.", "Together these used 1.9 vCPU-hours."]}}